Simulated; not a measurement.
{"formula": "CaRe3(OH)3S4·3H2O", "space_group": "P-3", "property": "electric field gradients and quadrupole couplings", "method": {"name": "r²SCAN+rVV10", "program": "dft", "known_error": "In our tests on 74 crystals, 83 quadrupole couplings of various elements lay typically 10% from the measured ones, and within 25% four times in five, though small ones can be far off."}, "notes": ["The gradients are for atoms at rest. Vzz is the tensor's principal value of largest size. A coupling is the size of eQVzz/h, for the isotope's tabulated quadrupole moment Q (Stone, IAEA, INDC(NDS)-0833, 2021). A site's number counts its element's sites in the structure's order. The gradients are calculated with harder PAW data than usual, which can change the gradients at elements other than Re by about a tenth.", "Spin–orbit coupling is left out, which can move the gradients at and beside Re. In our tests it moved some heavy elements' by next to nothing, and Bi's in Bi₂Se₃ by over half.", "Our tests had no ²H. Where water or a CH₃, NH₃ or NH₄ group turns, a measured coupling is an average, and can be far smaller.", "The remaining notes are on the crystal's structure and ground state.", "The gap in r²SCAN+rVV10 is typically 20 to 30% too narrow, by our tests.", "With spin–orbit coupling a gap in r²SCAN+rVV10 is usually too narrow, so it needn't be nearer the real one than the gap without."], "caution": "Some of these results are doubtful; see the notes after them.", "values": {"sites": {"Ca": {"Vzz_1e21_V_per_m2": -0.27, "asymmetry": 0.0, "isotope": "43Ca", "quadrupole_coupling_size_MHz": 0.264, "highest_NQR_line_MHz": 0.057}, "Re": {"Vzz_1e21_V_per_m2": -11.5, "asymmetry": 0.2, "Vzz_axis": "towards a neighbouring O", "isotope": "187Re", "quadrupole_coupling_size_MHz": 541, "highest_NQR_line_MHz": 161}, "O1": {"Vzz_1e21_V_per_m2": 9.83, "asymmetry": 0.88, "isotope": "17O", "quadrupole_coupling_size_MHz": 6.09, "highest_NQR_line_MHz": 1.64}, "O2": {"Vzz_1e21_V_per_m2": -12.8, "asymmetry": 0.87, "isotope": "17O", "quadrupole_coupling_size_MHz": 7.91, "highest_NQR_line_MHz": 2.14}, "H1": {"Vzz_1e21_V_per_m2": 3.8, "asymmetry": 0.07, "isotope": "2H", "quadrupole_coupling_size_MHz": 0.262, "highest_NQR_line_MHz": 0.201}, "H2": {"Vzz_1e21_V_per_m2": 3.79, "asymmetry": 0.11, "isotope": "2H", "quadrupole_coupling_size_MHz": 0.262, "highest_NQR_line_MHz": 0.204}, "H3": {"Vzz_1e21_V_per_m2": 2.82, "asymmetry": 0.15, "isotope": "2H", "quadrupole_coupling_size_MHz": 0.195, "highest_NQR_line_MHz": 0.153}, "S1": {"Vzz_1e21_V_per_m2": 1.7, "asymmetry": 0.0, "isotope": "33S", "quadrupole_coupling_size_MHz": 2.85, "highest_NQR_line_MHz": 1.43}, "S2": {"Vzz_1e21_V_per_m2": 1.99, "asymmetry": 0.34, "isotope": "33S", "quadrupole_coupling_size_MHz": 3.34, "highest_NQR_line_MHz": 1.7}}}, "structure": {"cell": {"a": 8.273, "c": 9.294}, "sites": [["Ca", "2d", "1/3", "2/3", 0.1157], ["Re", "6g", 0.0537, 0.2007, 0.3866], ["O", "6g", 0.1021, 0.4255, 0.2528], ["O", "6g", 0.1326, 0.7293, 0.9716], ["H", "6g", 0.0507, 0.4906, 0.3067], ["H", "6g", 0.136, 0.3262, 0.9621], ["H", "6g", 0.0626, 0.6769, 0.8805], ["S", "2c", 0, 0, 0.1831], ["S", "6g", 0.1025, 0.3763, 0.6043]], "relaxed_in": "r²SCAN+rVV10", "starting_structure": "a calculated one from the Materials Project"}, "ground_state": {"method": "r²SCAN+rVV10", "program": "dft", "energy_above_hull_meV_per_atom": 0, "magnetic_order": "none"}, "notes_on_the_results": {"notes": ["By Löwdin's projections, Re's d orbitals hold 5.70 electrons, and dxy + dx²−y² − (dxz + dyz)/2 − dz² is +0.14, with z along the axis of Vzz. These counts move charge from anions to cations, so they compare only between sites with like neighbours, and to about 0.03 electron. A positive imbalance makes Vzz more positive, but uneven p orbitals, which aren't counted, often outweigh it.", "Where the asymmetry is near 1, Vzz's sign and axis say little.", "The remaining notes are on the crystal's structure and ground state.", "The crystal's relaxation moved far from the starting structure."]}, "run_times": {"this_property": ["r²SCAN+rVV10 single point with electric field gradients (46 atoms, 81 k-points, 800 eV cutoff): 52 s on 16 vCPUs (AMD EPYC).", "r²SCAN+rVV10 single point (46 atoms, 81 k-points): 32 s on 16 vCPUs (AMD EPYC).", "Together these used 22 vCPU-minutes."]}}